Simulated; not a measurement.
{"what": "The passage of one Au atom through monolayer h-BN with a divacancy.", "series": ["Metals through monolayer h-BN with a divacancy (the metal changes)", "Au through openings in monolayer h-BN (the opening changes)", "Au through sheets with a divacancy (the sheet changes)"], "method": "Plane-wave PAW DFT in our DFT code, with a smooth cutoff about 510 eV, Gaussian smearing of 0.01 eV, a dipole correction and a search for lower electronic states at each minimum and top. Structures, and every value that names no other method, are from r²SCAN+rVV10 on Γ alone, at its own lattice constant. The values of HSE06+rVV10, rev-vdW-DF2, RPBE are single points at those structures, and not their own minima or saddles. HSE06's rVV10 has our DFT code's own fitted damping. RPBE has no dispersion. The periodic cell is neutral, with one guest, and the sheet free-standing, with no substrate, metal film or field. Energies are static, with no zero-point or thermal terms, and with collinear spin and no spin–orbit coupling.", "search": "The learned potential PET-MAD-S 1.6 proposed the structures: it dropped the atom on up to ten spots of each face (or of one, where they're alike) and put it at 16 random places in the sheet, all within 2.5 Å of the defect's middle, and relaxed 1 way through, of which 1 had its minima relaxed in DFT. The minima and tops given here were then relaxed in r²SCAN+rVV10, with every atom free and the cell fixed, the tops by a climbing elastic band. The atom was also dropped into the widest channel in r²SCAN+rVV10 itself. The path is the lowest over all those hops, which may be joined through copies by symmetry. Hops that looked far lower than the highest weren't climbed. No path was tried on which the atom stays behind in place of one of the sheet's, so a lower route may exist.", "lab_check": "The barriers are unchecked, as we found no measured one for a metal's passage through a known opening. Against related measurements, mostly on supported sheets or bulk crystals, r²SCAN+rVV10 missed two of our marks. Taking a top under the free atom's energy plus 0.3 eV as passable, it gave 4 of 5 reported outcomes (3 of them inferred with DFT's help), but not the only one that was blocked, Au at bilayer silica. For K on graphene it gave a binding 46% (0.46 eV) stronger, and a height just over 7% lower, than those on graphite, against marks of 25% and 7%. It met our marks on 6 bond lengths in graphene's holes (1.2% off on average; 4 are EXAFS fits of N-doped carbon powders) and on adatoms' sites and magnetism (5 of 6 right, but not Co's site).", "known_errors": "The search can miss a lower path or minimum. A second one, with other random starts and twice the effort, moved 5 of 58 random cases' barriers by over 0.1 eV: one down by 0.4 eV (53%), and four up by 8 to 14%. Another learned potential led DFT to a barrier over 0.1 eV lower in 2 of 27 (by 4 to 5%), and to such a deeper minimum in 1 of 28 (by 7% of its binding). Cells about twice as large moved 10 barriers by 0.05 eV on average (1.5% of their mean, but 45% of the smallest), and their binding energies by up to 7%, though the cases that depend most on the k-mesh weren't among them. In 4 cases VASP, on the same structures, differed by up to 0.02 eV in the barrier (at most 8%) and up to 0.13 eV in the binding energy (29% of that one).", "definitions": "A minimum counts if the guest has pulled none of the sheet's atoms from its place and lies within 3.3 Å of the defect's axis, or else only where no other was found. A landing is the lowest such one that an atom dropped from that side relaxed into, which can lie within the sheet, or at which the proposed paths stopped at over 0.5 Å from the middle on that side, if the way from there has the same top. A barrier is the path's top over that landing, so it leaves out the energy to get away again afterwards. The binding energy is the free atom's and the empty sheet's, less that of the deepest minimum that counts, which needn't lie on the path. A height is over the sheet's middle plane, as that lies about the atom. The solid metal is fcc Au.", "empty_sheet": {"cell": "B35N35", "unstrained_lattice_constant_A": 2.499, "faces_are_alike": true, "widest_straight_channel_radius_to_the_nuclei_A": 1.9, "buckling_A": 0.02, "cell_moment_muB": {"r²SCAN+rVV10": 0.0, "HSE06+rVV10": 0.0, "rev-vdW-DF2": 0.0, "RPBE": 0.0}, "highest_filled_and_lowest_empty_level_from_the_upper_vacuum_eV": {"r²SCAN+rVV10": [-6.04, -4.43], "HSE06+rVV10": [-6.59, -4.02]}, "about": "This is the lowest form that was found from starts near the plain cut. One whose atoms have hopped to other sites could be lower.", "largest_move_as_the_opening_relaxed_A": 0.24}, "free_atom_moment_muB": {"r²SCAN+rVV10": 1.0, "HSE06+rVV10": 1.0, "rev-vdW-DF2": 1.0, "RPBE": 1.0}, "outcome": "In r²SCAN+rVV10 the opening holds the atom 5.5 eV more tightly than the perfect sheet does, so getting away costs more than passing.", "energies": {"barrier_from_above_eV": {"r²SCAN+rVV10": 0.12, "HSE06+rVV10": 0.1, "rev-vdW-DF2": 0.16, "RPBE": 0.22}, "binding_energy_eV": {"r²SCAN+rVV10": 6.04, "HSE06+rVV10": 5.79, "rev-vdW-DF2": 5.56, "RPBE": 4.51}, "top_over_the_free_atom_eV": {"r²SCAN+rVV10": -5.91, "HSE06+rVV10": -5.69, "rev-vdW-DF2": -5.4, "RPBE": -4.29}, "deepest_minimum_over_the_solid_metal_eV": {"r²SCAN+rVV10": -2.22}, "top_over_the_solid_metal_eV": {"r²SCAN+rVV10": -2.1}, "deepest_minimum_over_an_adatom_on_the_perfect_sheet_eV": {"r²SCAN+rVV10": -5.49, "HSE06+rVV10": -5.47, "rev-vdW-DF2": -5.19, "RPBE": -4.7}, "top_over_an_adatom_on_the_perfect_sheet_eV": {"r²SCAN+rVV10": -5.37, "HSE06+rVV10": -5.37, "rev-vdW-DF2": -5.03, "RPBE": -4.48}}, "agreement": {"barrier_from_above": "The 4 functionals span 0.12 eV (100% of r²SCAN+rVV10's value), and agree on the sign.", "binding_energy": "The 4 functionals span 1.53 eV (25% of r²SCAN+rVV10's value), and agree on the sign.", "top_over_the_free_atom": "The 4 functionals span 1.62 eV (27% of r²SCAN+rVV10's value), and agree on the sign."}, "landing_from_above": {"height_A": 0.52, "nearest_neighbours_A": {"B": [2.04, 2.04], "N": [2.07, 2.07]}, "guest_hirshfeld_moment_muB": 0.18, "guest_bader_charge_e": -0.04, "largest_move_of_a_sheet_atom_A": 0.55, "cell_moment_muB": {"r²SCAN+rVV10": 1.0, "HSE06+rVV10": 1.0, "rev-vdW-DF2": 1.0, "RPBE": 1.0}, "highest_filled_and_lowest_empty_level_from_the_upper_vacuum_eV": {"r²SCAN+rVV10": [-5.71, -5.22], "HSE06+rVV10": [-6.22, -5.08]}}, "top_of_the_path": {"height_A": 0.0, "nearest_neighbours_A": {"B": [2.02, 2.02], "N": [2.06, 2.06]}, "guest_hirshfeld_moment_muB": 0.14, "guest_bader_charge_e": -0.06, "largest_move_of_a_sheet_atom_A": 0.47, "cell_moment_muB": {"r²SCAN+rVV10": 1.0, "HSE06+rVV10": 1.0, "rev-vdW-DF2": 1.0, "RPBE": 1.0}, "highest_filled_and_lowest_empty_level_from_the_upper_vacuum_eV": {"r²SCAN+rVV10": [-6.0, -5.37], "HSE06+rVV10": [-6.55, -5.25]}, "energy_of_bending_the_sheet_alone_eV": 1.28}, "path": {"about": "From above to below, in r²SCAN+rVV10. Energies count from the landing from above, and the images' include the smearing's entropy.", "steps": [{"minimum_eV": 0.0, "height_A": 0.52, "nearest_neighbours_A": {"B": [2.04, 2.04], "N": [2.07, 2.07]}}, {"hop": "climbed", "top_eV": 0.12, "images_height_A": [0.52, 0.44, 0.0, -0.44, -0.52], "images_eV": [0.0, 0.04, 0.12, 0.04, 0.0], "images_cell_moment_muB": [1.0, 1.0, 1.0, 1.0, 1.0]}, {"minimum_eV": 0.0, "height_A": -0.52, "nearest_neighbours_A": {"B": [2.04, 2.04], "N": [2.07, 2.07]}}], "crosses_this_far_from_the_axis_A": 0.0}, "structures": {"about": "Cartesian positions in Å, from r²SCAN+rVV10, of the guest and of 24 of the sheet's atoms about its way.", "cell": [[14.996, 0.0, 0.0], [-7.498, 12.987, 0.0], [0.0, 0.0, 14.0]], "empty": ["B -1.95 2.53 0.00", "N -0.71 1.88 0.00", "N -1.90 3.98 0.00", "B 1.90 -3.95 0.00", "B 0.79 -1.63 0.00", "N 1.93 -2.51 0.00", "B 1.81 0.13 0.00", "N 3.14 -0.41 0.00", "B 0.60 2.41 0.00", "N 1.81 1.63 0.00", "N 0.61 3.90 0.00", "B 3.19 -1.84 0.00", "B 4.37 0.33 0.00", "B 3.07 2.43 0.00", "N 4.35 1.77 0.00", "N -4.39 -0.34 0.00", "N -3.07 -2.48 0.00", "B -3.17 0.42 0.00", "N -1.98 -0.32 -0.01", "N -3.20 1.85 0.00", "B -0.57 -3.87 0.00", "N 0.64 -4.65 0.00", "B -1.79 -1.72 0.00", "N -0.51 -2.38 0.00"], "landing_from_above": ["Au 0.01 -0.01 0.80", "B -1.85 2.54 0.29", "N -0.57 1.96 0.52", "N -1.87 3.99 0.10", "B 1.86 -3.98 0.07", "B 0.57 -1.92 0.41", "N 1.85 -2.54 0.25", "B 1.95 0.47 0.40", "N 3.12 -0.34 0.26", "B 0.65 2.61 0.23", "N 1.93 1.88 0.19", "N 0.64 4.02 -0.01", "B 3.10 -1.79 0.22", "B 4.38 0.38 0.09", "B 3.16 2.57 -0.01", "N 4.39 1.82 -0.02", "N -4.38 -0.38 0.10", "N -3.16 -2.57 -0.03", "B -3.12 0.34 0.27", "N -1.98 -0.49 0.48", "N -3.10 1.79 0.24", "B -0.64 -4.02 -0.04", "N 0.62 -4.71 -0.04", "B -1.93 -1.88 0.20", "N -0.66 -2.61 0.17"], "top_of_the_path": ["Au 0.00 0.00 0.00", "B -1.86 2.53 0.17", "N -0.59 1.93 0.37", "N -1.87 3.99 0.17", "B 1.87 -3.99 -0.16", "B 0.58 -1.92 -0.24", "N 1.86 -2.54 -0.15", "B 1.95 0.45 0.25", "N 3.13 -0.34 0.16", "B 0.65 2.60 0.37", "N 1.93 1.87 0.38", "N 0.64 4.03 0.31", "B 3.10 -1.79 0.00", "B 4.39 0.38 0.16", "B 3.17 2.57 0.29", "N 4.40 1.82 0.21", "N -4.39 -0.37 -0.17", "N -3.17 -2.57 -0.31", "B -3.12 0.35 -0.17", "N -1.97 -0.45 -0.37", "N -3.10 1.79 0.00", "B -0.64 -4.03 -0.29", "N 0.62 -4.72 -0.21", "B -1.93 -1.86 -0.37", "N -0.66 -2.61 -0.38"]}, "run_times": ["relaxation with r²SCAN+rVV10 in our DFT code (2 atoms): 4 s on 8 vCPUs (AMD EPYC).", "starting structures, relaxed by the learned potential PET-MAD-S 1.6 (70 atoms): 67 s on 4 vCPUs (AMD EPYC).", "r²SCAN+rVV10 relaxations in our DFT code, with searches for lower electronic states, 21 runs (70 to 71 atoms): 45 to 187 s each on 16 vCPUs (AMD EPYC, Intel Xeon).", "a search for resting places and paths, by the learned potential PET-MAD-S 1.6 (71 atoms): 246 s on 8 vCPUs (AMD EPYC).", "r²SCAN+rVV10 climbing elastic band in our DFT code, with a search for lower electronic states at its top, 2 runs (71 atoms): 356 to 423 s each on 16 vCPUs (AMD EPYC, Intel Xeon).", "single points in our DFT code, with searches for lower electronic states, by r²SCAN+rVV10, rev-vdW-DF2, RPBE, 4 runs (1 to 71 atoms): 49 to 154 s each on 16 vCPUs (AMD EPYC).", "HSE06+rVV10 single point in our DFT code, started from r²SCAN+rVV10's, with searches for lower electronic states, 4 runs (1 to 71 atoms): 19 to 29 s each on one H200.", "single points in our DFT code, with searches for lower electronic states, by r²SCAN+rVV10 (70 atoms): 94 s on 16 vCPUs (AMD EPYC).", "r²SCAN+rVV10 relaxation of the solid metal in our DFT code (1 atoms): 14 s on 8 vCPUs (AMD EPYC)."]}